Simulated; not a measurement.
{"formula": "MoSe2", "space_group": "P6_3/mmc", "property": "lattice thermal conductivity", "of": {"temperature_K": 600}, "method": {"name": "the phonons' Boltzmann equation with three-phonon, four-phonon and isotope scattering, and wave-like tunnelling between branches, on forces from r²SCAN+rVV10", "program": "The DFT code, phono3py 4.13 and FourPhonon 1.3, with our own scripts for the force constants", "known_error": "In our test of r²SCAN+rVV10 near 300 K on 14 crystals of layers or chains, and none of molecules, it was typically a factor of 1.4 from the measured value, and mostly too high."}, "notes": ["The conductivity is a mean over directions, for the perfect lattice as it is at 0 K, whether or not that survives to this temperature.", "The force constants were fitted to the forces in 92 randomly displaced supercells, with Born charges found by perturbation theory with r²SCAN.", "Across weak bonds the value is the least sure: in three layered crystals, other random supercells moved it by 11 to 24%, and the ratio of the best direction to the worst by up to 37%.", "The strongest bonds set the cubic forces' share, which says little of a loosely held atom.", "The carriers' medians are weighted by the heat that each mode carries, and that of the free path needn't be the product of the other two. These medians follow whichever modes still carry the heat, so more scattering can raise them.", "The carriers' speed along a direction is only its part that way, and the figures that name no direction are of the mean.", "Branches are counted from the lowest at each wavevector.", "The phonons' mesh has 2,205 wavevectors, and a listed mode's share of the heat is that of all its equivalent wavevectors together. The modes nearest Γ also stand for the longer waves that the mesh misses, so their shares, and those of the lowest frequencies, depend on the mesh.", "The grains' walls are taken to scatter every phonon.", "Wavevectors q are in the reciprocal axes of the conventional cell."], "caution": "The crystal's structure or ground state is in some doubt; see the notes after the results.", "structure": {"cell": {"a": 3.305, "c": 13.092}, "sites": [["Mo", "2c", "1/3", "2/3", 0.25], ["Se", "4f", "1/3", "2/3", 0.6234]], "relaxed_in": "r²SCAN+rVV10", "starting_structure": "a calculated one from the Materials Project"}, "values": {"conductivity_W_per_m_K": 17, "conductivity_by_axis_W_per_m_K": {"a": 24, "b": 24, "c": 1.6}, "isotopically_pure_conductivity_W_per_m_K": 17, "conductivity_in_100_nm_grains_W_per_m_K": 9.5, "lattice_thermal_diffusivity_mm2_per_s": 8.5, "isochoric_heat_capacity_MJ_per_m3_K": 1.96, "heat_carriers": {"median_free_path_nm": 56, "median_speed_km_per_s": 2.9, "median_lifetime_ps": 14, "percent_of_heat_capacity_that_carries_half_the_heat": 3.2}, "heat_carriers_along_the_best_direction": {"median_speed_km_per_s": 2.5, "median_lifetime_ps": 14, "percent_of_heat_capacity_that_carries_half_the_heat": 1.9}, "heat_carriers_along_the_worst_direction": {"median_speed_km_per_s": 1.3, "median_lifetime_ps": 46, "percent_of_heat_capacity_that_carries_half_the_heat": 0.16}, "frequency_below_which_heat_is_carried_cm-1": {"50%": 62, "90%": 127}, "percent_of_heat_by_frequency_cm-1": {"0 to 20": 5, "20 to 40": 23, "40 to 60": 20, "60 to 80": 15, "80 to 100": 12, "100 to 120": 12, "120 to 140": 9, "over 140": 5}, "percent_of_heat_by_branch": {"1": 17, "2": 16, "3": 17, "4": 17, "5": 18, "6": 13, "7 to 18": 3}, "modes_that_carry_the_most_heat": [{"branch": 4, "at": "q = (1/21, 0, 1/5)", "equivalent_wavevectors": 12, "frequency_cm-1": 30, "speed_km_per_s": 4.9, "lifetime_ps": 110, "percent_of_heat": 4.7}, {"branch": 3, "at": "q = (1/21, 0, 0)", "equivalent_wavevectors": 6, "frequency_cm-1": 29, "speed_km_per_s": 5.1, "lifetime_ps": 140, "percent_of_heat": 3.7}, {"branch": 5, "at": "q = (1/21, 1/21, 1/5)", "equivalent_wavevectors": 12, "frequency_cm-1": 50, "speed_km_per_s": 4.9, "lifetime_ps": 48, "percent_of_heat": 1.7}, {"branch": 5, "at": "q = (1/21, 0, 2/5)", "equivalent_wavevectors": 12, "frequency_cm-1": 33, "speed_km_per_s": 4.2, "lifetime_ps": 58, "percent_of_heat": 1.6}, {"branch": 5, "at": "q = (1/21, 1/21, 2/5)", "equivalent_wavevectors": 12, "frequency_cm-1": 51, "speed_km_per_s": 4.6, "lifetime_ps": 36, "percent_of_heat": 1.2}, {"branch": 2, "at": "q = (1/21, 0, 1/5)", "equivalent_wavevectors": 12, "frequency_cm-1": 18, "speed_km_per_s": 2.8, "lifetime_ps": 77, "percent_of_heat": 1.1}, {"branch": 2, "at": "q = (1/21, 0, 0)", "equivalent_wavevectors": 6, "frequency_cm-1": 17, "speed_km_per_s": 3.0, "lifetime_ps": 110, "percent_of_heat": 0.9}, {"branch": 5, "at": "q = (1/21, 1/21, 0)", "equivalent_wavevectors": 6, "frequency_cm-1": 49, "speed_km_per_s": 4.9, "lifetime_ps": 46, "percent_of_heat": 0.9}], "heat_capacity_weighted_anharmonic_linewidth_percent_of_frequency": 0.67, "cubic_forces_at_classical_thermal_displacements_percent_of_harmonic": 17, "four_phonon_percent_of_heat_carrying_phonons_scattering": 4, "tunnelling_percent_of_conductivity": 0}, "ground_state": {"method": "r²SCAN+rVV10", "program": "dft", "energy_above_hull_meV_per_atom": 0, "magnetic_order": "none"}, "notes_on_the_results": {"notes": ["The conductivity would be 6% higher without four-phonon scattering, and 17% lower in the relaxation-time approximation.", "Our own correction for the longest sound waves, which phono3py's mesh samples poorly, gives 5% of the conductivity.", "A separate calculation of its harmonic spectrum, by frozen waves, found no imaginary mode at its own wavevectors.", "The remaining notes are on the crystal's structure and ground state.", "At its size, the gap in r²SCAN+rVV10 is typically 20 to 40% too narrow, by our tests, and can be under half the real one."]}, "run_times": {"this_property": ["Drawing of randomly displaced supercells: 1 s on 4 vCPUs (AMD EPYC).", "r²SCAN+rVV10 single point, 76 runs: from 16 s (24 atoms, 18 k-points) to 66 s (30 atoms, 24 k-points) on 16 vCPUs, summing to 48 min.", "r²SCAN+rVV10 single point, 20 runs: from 39 s (18 atoms, 18 k-points) to 95 s (24 atoms, 15 k-points) on 4 vCPUs, summing to 21 min.", "r²SCAN DFPT permittivity and Born charges with their ground state (6 atoms, 300 k-points, 400-point k-mesh for the field's response in a reduced basis): 2.1 min on 16 vCPUs (Intel Xeon).", "phono3py and FourPhonon, phonon Boltzmann transport with three-phonon scattering and randomly sampled four-phonon processes, after a fit of force constants to given forces (6 atoms, 2,205 three-phonon q-points): 4.0 min on 16 vCPUs (Intel Xeon).", "Together these used 16 vCPU-hours."]}}